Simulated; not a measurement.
{"formula": "Cu2Au13", "space_group": "P-1", "property": "plasma frequency and Fermi velocity", "method": {"name": "r²SCAN", "program": "The DFT code and BoltzTraP2 26.3.1", "known_error": "In our tests on 28 metals, its plasma frequencies missed the measured ones by 13% in the median and were mostly too high, most of all in the magnets Fe and FeSn, at 1.7 and 2.6 times the measured."}, "notes": ["The sums over the Fermi surface are at 300 K, without spin–orbit coupling. The plasma frequency is Drude's, unscreened. All electrons are taken to have one mean free path λ, which isn't calculated. Correlations that make electrons heavier are left out."], "caution": "Some of these results are doubtful; see the notes after them.", "structure": {"cell": {"a": 5.008, "b": 7.032, "c": 7.617, "alpha": 71.16, "beta": 84.1, "gamma": 88.97}, "sites": [["Cu", "2i", 0.1326, 0.2675, 0.2011], ["Au", "1a", 0, 0, 0], ["Au", "2i", 0.0672, 0.1298, 0.5973], ["Au", "2i", 0.1942, 0.3995, 0.808], ["Au", "2i", 0.2653, 0.5298, 0.3965], ["Au", "2i", 0.3288, 0.6621, 0.9989], ["Au", "2i", 0.4, 0.7961, 0.6064], ["Au", "2i", 0.4564, 0.9403, 0.2007]], "relaxed_in": "r²SCAN", "starting_structure": "a calculated one from the Alexandria database"}, "values": {"plasma_frequency_eV": 7.21, "rms_fermi_velocity_1e5_m_per_s": 11.1, "resistivity_times_mean_free_path_1e-16_ohm_m2": 11.1, "lowest_plasma_frequency_eV": 6.41, "highest_plasma_frequency_eV": 7.66, "resistivity_times_mean_free_path_along_best_axis_1e-16_ohm_m2": 10.1, "resistivity_times_mean_free_path_along_worst_axis_1e-16_ohm_m2": 13.3}, "ground_state": {"method": "r²SCAN", "program": "dft", "energy_above_hull_meV_per_atom": 13, "magnetic_order": "none"}, "notes_on_the_results": {"notes": ["The plasma frequency is 7.66 eV at 26° from a, 7.49 at 11° from [10−1] and 6.41 at 16° from the normal to the ac plane, with a root mean square of 7.21. On their own k-mesh, these sums have 0.27 states per eV and atom at the Fermi level.", "The resistivity times λ is 10.1 × 10⁻¹⁶ Ω m² at 26° from a, 10.5 at 8° from [10−1] and 13.3 at 13° from the normal to the ac plane, with a harmonic mean of 11.1.", "These figures aren't quite converged: between the two densest k-meshes that were used, the lowest, the middle and the highest plasma frequency differ by 0.38, 0.18 and 0.11 eV, and their root mean square by 3%.", "A check of the slopes at some points suggests that the interpolation makes the plasma frequency about 4% too low."]}, "run_times": {"this_property": ["r²SCAN single point with band energies, 30 runs (15 atoms, 192 k-points): from 24 s (bands at 158 k-points) to 2.1 min (bands at 571 k-points) on 16 vCPUs, summing to 22 min.", "BoltzTraP2, band interpolation and Boltzmann transport, 3 runs (15 atoms): from 9 s (9 bands, 158 irreducible k-points) to 21 s (10 bands, 1,172 irreducible k-points) on 4 vCPUs (AMD EPYC), summing to 43 s.", "BoltzTraP2, band interpolation and Boltzmann transport, 2 runs (15 atoms, 9 bands): 30 s (3,376 irreducible k-points) and 3.7 min (9,140 irreducible k-points) on 32 vCPUs (AMD EPYC).", "Together these used 8.2 vCPU-hours."]}}